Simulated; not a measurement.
{"formula": "Ag2HgSnTe3S", "space_group": "Cm", "property": "Pockels effect", "method": {"name": "r²SCAN perturbation theory for χ⁽²⁾, the Raman tensors and the Born charges, and r²SCAN+rVV10 finite displacements for the vibrations at Γ, in a clamped cell at 0 K and at low optical frequency", "program": "The DFT code, with our own scripts for combining those by Veithen, Gonze and Ghosez's formula", "known_error": "The error of these figures isn't known, since our tests against measurement counted no such run."}, "notes": ["If spin–orbit coupling, which this response leaves out, makes the real gap narrower than r²SCAN's is without it, the electrons' response is probably larger, and if it closes or inverts the gap these values don't hold.", "Where a cation has a lone pair, as Pb, Bi and Sn can, r²SCAN can greatly overstate the polar distortion, as it did in PbTiO₃ and Sn₂P₂S₆.", "The remaining notes are on the crystal's structure and ground state.", "The ground state's two gaps alone don't show whether spin–orbit coupling has inverted the bands.", "r²SCAN+rVV10 puts Cu's and Ag's filled d levels too high, so such a compound's gap is typically 0.6 to 1.1 eV too narrow, and can close."], "caution": "Some of these results are doubtful; see the notes after them.", "structure": {"cell": {"a": 8.739, "b": 8.94, "c": 7.628, "beta": 124.69}, "sites": [["Ag", "4b", 0, 0.219, 0], ["Hg", "2a", 0.5279, 0, 0.4713], ["Sn", "2a", 0.0243, 0, 0.4622], ["Te", "2a", 0.6351, 0, 0.1879], ["Te", "4b", 0.1214, 0.2446, 0.7298], ["S", "2a", 0.1451, 0, 0.2423]], "relaxed_in": "r²SCAN+rVV10", "starting_structure": "a calculated one from the Open Quantum Materials Database"}, "values": {"largest_r_pm_per_V": null, "largest_n3r_pm_per_V": null, "largest_n3r_over_the_permittivity_along_the_field_pm_per_V": null}, "ground_state": {"method": "r²SCAN+rVV10", "program": "dft", "energy_above_hull_meV_per_atom": 46, "magnetic_order": "none"}, "notes_on_the_results": {"notes": ["This run failed a check, so its figures are only in these notes, as calculated, and aren't given as values. In r²SCAN+rVV10 the gap is only 0.22 eV, under our limit of 0.3 eV, below which a response of third order may be far off. In r²SCAN+rVV10 the least direct gap is only 0.26 eV, under our limit of 0.7 eV, below which a response of third order depends strongly on the gap, and may not be converged. In r²SCAN+rVV10 the least direct gap is only 0.26 eV, under our limit of 0.3 eV, below which the response to a field may not be converged.", "The electrons' response keeps r²SCAN's own gap, which is about 0.3 eV on its k-mesh, though a mesh can miss the band edges. The cell is clamped, as above its acoustic resonances, so the part that a piezoelectric strain adds is left out.", "r in pm/V, with its electrons' and its ions' parts in brackets, and x along a, y along b and z normal to both: r₁₁ = +40.5 (+26.5, +14.0), r₃₃ = +27.3 (+22.4, +4.94), r₁₃ = +24.0 (+8.70, +15.3), r₃₁ = +20.1 (+12.9, +7.24), r₅₃ = +16.5 (+14.0, +2.48), r₅₁ = +12.0 (+7.29, +4.74), and the other independent entries are smaller.", "The largest coefficient for any polarisation of the light and direction of the field is 60.7 pm/V, for light polarised at θ = 54° from z and φ = 0° from x, and a field at θ = 48° from z and φ = 0° from x. The clamped permittivity along that field is 18.7.", "Of that coefficient, taken as positive, the electrons give +39.2 pm/V and the ions +21.5. The ions' largest part comes from the vibration at 21 cm⁻¹ (+22.6 pm/V, with its kinetic energy 51% on Hg, 25% on Ag and 20% on Te).", "The electrons' refractive index n at low frequency is 3.347 for light polarised at θ = 75° from z and φ = 180° from x; 3.589 at θ = 15° from z and φ = 0° from x; 3.688 along b (x lies along a, and z is normal to a and b). A field E changes the refractive index n by −n³rE/2.", "The product n³r reaches 2614 pm/V, for light polarised at θ = 46° from z and φ = 0° from x, and a field at θ = 45° from z and φ = 0° from x. There n is 3.521 and r is 59.9 pm/V, of which the electrons give +39.9 pm/V and the ions +19.9. The ions' largest part comes from the vibration at 21 cm⁻¹ (+21.0 pm/V, with its kinetic energy 51% on Hg, 25% on Ag and 20% on Te).", "The ratio of n³r to the clamped permittivity along the field reaches 141 pm/V, for about the same light and field as n³r. That permittivity is 18.4."]}, "run_times": {"this_property": ["r²SCAN DFPT Raman tensors and χ⁽²⁾ with their ground state (8 atoms, 48 k-points, 567-point k-mesh for the density and further k-points of its own for the field's response): 38 min on 16 vCPUs (AMD EPYC).", "r²SCAN+rVV10 finite-difference Γ-point phonons with their ground state (8 atoms, 144 k-points): 7.6 min on 16 vCPUs (Intel Xeon).", "r²SCAN DFPT permittivity and Born charges with their ground state (8 atoms, 144 k-points, 900-point k-mesh for the density and further k-points of its own for the field's response): 3.3 min on 16 vCPUs (Intel Xeon).", "Together these used 13 vCPU-hours."]}}